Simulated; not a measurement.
{"formula": "FeNi2", "space_group": "Cmcm", "property": "orbital make-up of the electronic states", "method": {"name": "r²SCAN, with Löwdin's projections of the states", "program": "our DFT code", "known_error": "In our tests on 61 crystals, our DFT code and VASP agreed within 0.05 eV on a centre and 1 point on a share nine times in ten, but another choice of orbitals often changes a share by 10 to 60% of itself, and typically moves a centre by 0.1 eV, or by 0.3 for an early metal's d and 0.7 for a metal's p."}, "notes": ["Our DFT code projects the states on free atoms' orbitals, made orthogonal by Löwdin's method, and our own script averages over energy, so counts and shares are approximate.", "A shell's centre is the mean energy of the middle 80% of its filled states, over all its element's atoms, and its marks are the means around their 10% and 90% points. Its count includes its share of the bonds, so a formally empty shell has one too.", "Energies are from the Fermi level, and states are counted down to −12 eV. A shell may have gaps between its marks, so its centre is a mean and needn't be a level. Weight in a distant band can pull a mark far out, and the centre too.", "Densities of states are of both spins, and are converged to about 5%, except beside narrow peaks and in dips. Those at the Fermi level are averaged over about 0.1 eV, so beside a steep edge they take in its tail.", "The rest of the states lies in shells that aren't named, such as most elements' outer s, or in no orbital, as between the atoms. Most metals' empty p shells aren't projected on, so their neighbours' counts and shares take in part of that weight.", "The remaining notes are on the crystal's structure and ground state.", "r²SCAN puts the magnetic metals Cr, Fe and Co too low in energy beside many of their compounds, so one that has been made can seem unstable, most of all where that element is among its competing phases.", "r²SCAN can give a metal moments that are too large, or that the real one lacks, and can choose the wrong order."], "values": {"filled_shells": {"Fe 3d": {"electrons_per_atom": 6.6, "centre_eV": -3.47, "lower_mark_eV": -5.3, "upper_mark_eV": -1.2}, "Ni 3d": {"electrons_per_atom": 8.8, "centre_eV": -2.45, "lower_mark_eV": -4.4, "upper_mark_eV": -1.0}}, "states_at_the_fermi_level_per_eV_per_atom": 0.6, "mean_states_per_eV_per_atom_in_ranges_from_the_fermi_level": {"−1.5 to 0 eV": 1.22, "−0.3 to 0 eV": 0.51, "0 to 0.3 eV": 0.81, "0 to 1.5 eV": 0.9}, "shares_at_the_fermi_level_percent": {"Ni 3d": 48, "Fe 3d": 36, "the rest": 16}, "states_at_the_fermi_level_per_eV_per_atom_of_its_element": {"Fe 3d": 0.64, "Ni 3d": 0.44}}, "structure": {"cell": {"a": 3.491, "b": 10.627, "c": 3.553}, "sites": [["Fe", "4c", 0, 0.0887, 0.25], ["Ni", "4c", 0, 0.4176, 0.25], ["Ni", "4c", 0, 0.7497, 0.25]], "relaxed_in": "r²SCAN", "starting_structure": "a calculated one from the Alexandria database"}, "ground_state": {"method": "r²SCAN", "program": "our DFT code", "energy_above_hull_meV_per_atom": 21, "magnetic_order": "ferromagnetic"}, "notes_on_the_results": {"notes": ["Within 1.5 eV of the Fermi level the density of states, per eV and atom and averaged over about 0.1 eV, is highest (3.29) at −1.45 eV. Within 1.5 eV of the Fermi level it is lowest (0.52) at −0.25 eV.", "The remaining notes are on the crystal's structure and ground state.", "Another structure of this formula, one from Alexandria in space group I4_1/amd, lies 5 meV per atom below the crystal."]}, "run_times": {"this_property": ["Our DFT code, r²SCAN single point with density of states (6 atoms, 1,210 k-points, 7,600-point k-mesh for the density of states, spin-polarised): 51 s on 16 vCPUs (AMD EPYC)."]}}